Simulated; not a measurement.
{"series": "Conductors on both sides of about 15 Å of melt-quenched TiN", "what_changes": "the conductor", "about": "These values are gathered from the members' own records, and the series may have further members that aren't given here. A pair of members is compared in the methods that have both. The methods disagree on it if two put it in opposite orders, each by more than any stated margin, and it's otherwise too close to tell if one is within that margin. Signs are counted likewise. A percentage is null where the mean size is within the margin. Agreement between methods doesn't show that they're right.", "quantities": [{"quantity": "the specific resistance at 300 K, in fΩ m²", "methods_and_checks": ["Landauer transmission at zero bias between perfect leads, by plane-wave DFT, with every method on one structure. The value is 1/G − (1/G₁ + 1/G₂)/2, where G₁ and G₂ are the ballistic conductances of the two leads alone. Each quenched film is another random sample. In our first ten, a film's three samples spanned a median 19% in resistance, and 5% (but up to 42%) in rigid work. So a difference of that size between members may be chance, however well the methods agree on it. This method missed its lab check. On sharp joins of 27 pairs of elemental metals, the main method differed from the resistances measured in cold, mostly sputtered multilayers by a factor of 1.8 on average, with 16 too high, and several off by over threefold. A magnet counted by a quarter of the sum of its two spins' resistances. Without the 4 pairs that mix most in those samples the mean factor was 1.6. Where two pairs' measurements differ by over 75%, it ordered them rightly 83% of the time. Through a layer of h-BN it was many orders of magnitude under the one measurement, whose transferred sheet may not have been in clean contact. We found no usable measurement for a conducting liner, a residue or a compound's join."], "members": [{"member": "Cu(111)", "note": "The film is partly ordered: in its most ordered slice of 16 heavy atoms, the strongest Bragg peak off the normal has 0.87 of a lattice's amplitude, against 0.71 for random places. Of its 53 N atoms, the lower lead bonds to 4 and the upper to 3. Other samples, in r²SCAN: 5.43 (1.32 J/m² higher) and 5.73 (1.39 J/m² higher).", "r²SCAN": 4.85, "PBEsol": 4.56, "LAK": 5.03}, {"member": "Ir(111)", "note": "The film is disordered, apart from any layering: in its most ordered slice of 16 heavy atoms, the strongest Bragg peak off the normal has 0.78 of a lattice's amplitude, against 0.71 for random places. Of its 52 N atoms, the lower lead bonds to 1 and the upper to 3. Other samples, in r²SCAN: 7.31 (0.27 J/m² higher) and 8.13 (0.51 J/m² higher).", "r²SCAN": 7.74, "PBEsol": 6.66, "LAK": 8.38}, {"member": "Mo(110)", "note": "The film is disordered, apart from any layering: in its most ordered slice of 16 heavy atoms, the strongest Bragg peak off the normal has 0.82 of a lattice's amplitude, against 0.73 for random places. Of its 57 N atoms, the lower lead bonds to 6 and the upper to 7. Other samples, in r²SCAN: 5.79 (0.38 J/m² higher) and 5.47 (0.59 J/m² higher).", "r²SCAN": 5.08, "PBEsol": 4.66, "LAK": 5.41}, {"member": "Rh(111)", "note": "The film is partly ordered: in its most ordered slice of 16 heavy atoms, the strongest Bragg peak off the normal has 0.87 of a lattice's amplitude, against 0.71 for random places. Of its 51 N atoms, the lower lead bonds to 1 and the upper to 2. Other samples, in r²SCAN: 8.16 (1.03 J/m² higher) and 5.4 (1.27 J/m² higher).", "r²SCAN": 6.47, "PBEsol": 6.01, "LAK": 6.78}, {"member": "Ru(0001)", "note": "The film is disordered, apart from any layering: in its most ordered slice of 16 heavy atoms, the strongest Bragg peak off the normal has 0.82 of a lattice's amplitude, against 0.71 for random places. Of its 52 N atoms, the lower lead bonds to 5 and the upper to 4. Other samples, in r²SCAN: 5.4 (0.67 J/m² higher) and 5.05 (0.73 J/m² higher).", "r²SCAN": 7.14, "PBEsol": 6.4, "LAK": 7.53}], "agreement": {"margin": 0.02, "all methods": {"on_each_member's_sign": {"agree": 5, "disagree": 0}, "on_each_pair's_order": {"agree": 10, "disagree": 0}}, "PBEsol against r²SCAN": {"on_each_member's_sign": {"agree": 5, "disagree": 0}, "on_each_pair's_order": {"agree": 10, "disagree": 0}, "mean_difference": -0.598, "mean_absolute_difference_as_percent_of_the_mean_size": 9.6, "mean_absolute_difference_in_changes_between_members_as_percent_of_their_mean_size": 24.2}, "LAK against r²SCAN": {"on_each_member's_sign": {"agree": 5, "disagree": 0}, "on_each_pair's_order": {"agree": 10, "disagree": 0}, "mean_difference": 0.37, "mean_absolute_difference_as_percent_of_the_mean_size": 5.9, "mean_absolute_difference_in_changes_between_members_as_percent_of_their_mean_size": 12.8}}}, {"quantity": "the least rigid work of separation that was found, in J/m²", "methods_and_checks": ["Plane-wave DFT, at 0 K, with the other methods as single points. Each quenched film is another random sample. In our first ten, a film's three samples spanned a median 19% in resistance, and 5% (but up to 42%) in rigid work. So a difference of that size between members may be chance, however well the methods agree on it. The stack is parted at the weakest rigid cut that was found, which may run through the film, along one of its faces or just inside a lead. The rigid work of separation leaves each half's atoms as they were. Works of adhesion missed our lab check, on 12 similar pairs, nearly all with Cu. Clean cells at 0 K differed from the measurements, most of which were made hot, by 99% of their size on average (10 too high)."], "members": [{"member": "Cu(111)", "note": "The film is partly ordered: in its most ordered slice of 16 heavy atoms, the strongest Bragg peak off the normal has 0.87 of a lattice's amplitude, against 0.71 for random places. Of its 53 N atoms, the lower lead bonds to 4 and the upper to 3. The cut parts the whole film cleanly from the lower lead. Other samples, in r²SCAN: 2.04 and 1.74.", "r²SCAN": 2.39, "PBEsol": 2.61, "RPBE": 1.78}, {"member": "Ir(111)", "note": "The film is disordered, apart from any layering: in its most ordered slice of 16 heavy atoms, the strongest Bragg peak off the normal has 0.78 of a lattice's amplitude, against 0.71 for random places. Of its 52 N atoms, the lower lead bonds to 1 and the upper to 3. The cut leaves the film whole, and tears 12 Ir from the lower lead (whose planes have 12). Other samples, in r²SCAN: 4.11 and 3.95.", "r²SCAN": 3.95, "PBEsol": 4.33, "RPBE": 3.18}, {"member": "Mo(110)", "note": "The film is disordered, apart from any layering: in its most ordered slice of 16 heavy atoms, the strongest Bragg peak off the normal has 0.82 of a lattice's amplitude, against 0.73 for random places. Of its 57 N atoms, the lower lead bonds to 6 and the upper to 7. The cut leaves 1 N of the film below it and 57 Ti + 56 N above. Other samples, in r²SCAN: 4.36 and 4.77.", "r²SCAN": 4.5, "PBEsol": 4.75, "RPBE": 3.75}, {"member": "Rh(111)", "note": "The film is partly ordered: in its most ordered slice of 16 heavy atoms, the strongest Bragg peak off the normal has 0.87 of a lattice's amplitude, against 0.71 for random places. Of its 51 N atoms, the lower lead bonds to 1 and the upper to 2. The cut leaves the film whole, and tears 12 Rh from the lower lead (whose planes have 12). Other samples, in r²SCAN: 3.81 and 3.64.", "r²SCAN": 3.57, "PBEsol": 3.98, "RPBE": 2.83}, {"member": "Ru(0001)", "note": "The film is disordered, apart from any layering: in its most ordered slice of 16 heavy atoms, the strongest Bragg peak off the normal has 0.82 of a lattice's amplitude, against 0.71 for random places. Of its 52 N atoms, the lower lead bonds to 5 and the upper to 4. The cut leaves 9 N + 8 Ti of the film below it and 44 Ti + 43 N above. Other samples, in r²SCAN: 3.71 and 3.60.", "r²SCAN": 3.5, "PBEsol": 3.61, "RPBE": 2.77}], "agreement": {"margin": 0.05, "all methods": {"on_each_member's_sign": {"agree": 5, "disagree": 0}, "on_each_pair's_order": {"agree": 10, "disagree": 0}}, "PBEsol against r²SCAN": {"on_each_member's_sign": {"agree": 5, "disagree": 0}, "on_each_pair's_order": {"agree": 10, "disagree": 0}, "mean_difference": 0.274, "mean_absolute_difference_as_percent_of_the_mean_size": 7.6, "mean_absolute_difference_in_changes_between_members_as_percent_of_their_mean_size": 16.3}, "RPBE against r²SCAN": {"on_each_member's_sign": {"agree": 5, "disagree": 0}, "on_each_pair's_order": {"agree": 10, "disagree": 0}, "mean_difference": -0.72, "mean_absolute_difference_as_percent_of_the_mean_size": 20.1, "mean_absolute_difference_in_changes_between_members_as_percent_of_their_mean_size": 7.3}}}]}